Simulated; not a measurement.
{"formula": "NaInTe2", "space_group": "I4/mcm", "property": "relaxed structure and ground state", "method": {"name": "r²SCAN+rVV10", "program": "dft", "spin_orbit_shift_from": {"band gap": "r²SCAN+rVV10+SOC", "formation energy": "r²SCAN+rVV10+SOC"}, "in_general": "The crystal is relaxed with density functional theory in a plane-wave PAW code, using r²SCAN+rVV10, with spin. That is r²SCAN, a meta-GGA functional, with the nonlocal rVV10 term for dispersion forces. DFT starts from a learned potential's guess (PET-MAD or PET-OMat) where that lies near the starting structure, and from the starting structure too where the guess goes far. A few collinear magnetic orders are tried wherever a moment survives, and the relaxation keeps the starting symmetry unless such an order lowers it. All this is at 0 K, for perfectly ordered crystals, without zero-point energy, spin–orbit coupling or a Hubbard U."}, "structure": {"cell": {"a": 8.279, "c": 7.198}, "sites": [["Na", "4a", 0, 0, 0.25], ["In", "4b", 0, 0.5, 0.25], ["Te", "8h", 0.1855, 0.6855, 0]], "relaxed_in": "r²SCAN+rVV10", "starting_structure": "a measured one from the Crystallography Open Database", "before_relaxation": {"space_group": "I4/mcm", "cell": {"a": 8.33, "c": 7.27}, "sites": [["Na", "4a", 0, 0, 0.25], ["In", "4b", 0, 0.5, 0.25], ["Te", "8h", 0.18, 0.68, 0]]}}, "values": {"volume_Å3_per_atom": 30.84, "density_g_per_cm3": 5.29, "formation_energy_eV_per_atom": -0.729, "cohesive_energy_eV_per_atom": 2.93, "band_gap_eV": 0.96, "least_direct_gap_eV": 1.11, "formation_energy_with_spin_orbit_eV_per_atom": -0.725, "band_gap_with_spin_orbit_eV": 0.88, "magnetic_order": "none"}, "measured": ["Measured at an unlisted temperature: a = 8.330 Å and c = 7.270 Å (Zeitschrift für Naturforschung B 27, 1308, 1972; COD 7222839). The relaxed volume is 2.2% smaller. In the measured cell, the relaxed fractional coordinates put every atom within 0.07 Å of its measured place."], "notes_on_the_results": {"notes": ["Relaxed NaInTe₂: space group I4/mcm, 8 atoms in the primitive cell, 30.84 Å³ per atom, 5.29 g/cm³", "Neighbours: Na has 8 Te at 3.52 Å. In has 4 Te at 2.82 Å [InTe₄ tetrahedron, angles 101 to 114°]. Te has 2 In at 2.82 Å (79° apart) and 4 Na at 3.52 Å. The shortest Na–Na distance is 3.60 Å and In–In 3.60 Å.", "Formation energy: −0.729 eV per atom, from bcc Na (space group Im-3m), fcc In (space group Fm-3m) and trigonal Te (space group P3_121).", "Magnetism: no moments survive from a start with parallel spins.", "Band gap (r²SCAN+rVV10): 0.96 eV, indirect, from a point near k = (0.19, 0.19, 0) to the zone-boundary point k = (1, 0, 0). The least direct gap is 1.11 eV, at the zone-boundary point k = (1, 0, 0). Here k is in the reciprocal axes of the conventional cell.", "Band gap in r²SCAN+rVV10, with spin–orbit coupling: 0.88 eV, against 0.96 eV without it. With it the least direct gap is 1.11 eV.", "In r²SCAN+rVV10 the coupling raises the formation energy by 0.004 eV per atom, to −0.725."]}, "run_times": {"this_calculation": ["r²SCAN+rVV10 single point, 2 runs (8 atoms): 7 s (32 k-points, spin-polarised) and 7 s (45 k-points) on 4 vCPUs.", "r²SCAN+rVV10 relaxation, 2 runs (8 atoms): 8 s (32 k-points, 6 steps) and 15 s (192 k-points, 4 steps) on 4 vCPUs.", "r²SCAN+rVV10 single point with band energies, 2 runs (8 atoms, 5×5×5 k-mesh): 10 s (bands at 16 k-points) and 15 s (bands at 59 k-points) on 4 vCPUs (Intel Xeon).", "r²SCAN+rVV10+SOC single point with band energies (8 atoms, 45 k-points, bands at 10 k-points): 15 s on 4 vCPUs (Intel Xeon 6975P-C).", "Together these used 5.1 vCPU-minutes."]}}